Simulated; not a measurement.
{"material": "amorphous Al₇₅Hf₂₅ oxynitride with 12% N", "family": "amorphous high-κ oxides", "design": {"base": "Al", "second": "Hf", "second_percent": 25, "third": null, "third_percent": 0, "fourth": null, "fourth_percent": 0, "nitrogen": 12}, "nominal_atomic_percent": {"Al": 29.61, "Hf": 9.87, "N": 7.26, "O": 53.26}, "method": "One cell of this glass, which learned potentials quenched from the melt and DFT then relaxed. One cell's values scatter about the glass's. Springs kept the hot anions from pairing. So fast a quench leaves more disorder than a real glass has, and the composition may really crystallise or unmix. VASP then calculated the cells in r²SCAN+rVV10 at one k-point, without spin. A cell counts as relaxed if no force is over 0.15 eV/Å. A learned potential proposes how the ions follow a strain or a field, and directions in which it slides are pinned. That can leave one cell's modulus a fifth too high. The moduli are Voigt's averages, an upper bound. Neighbours are counted within 1.32 times the cation's usual distance to its three nearest anions, and their means are over the cations. The mean bond length averages each kind of bond's median. The formation energy is from the elements' crystals and molecules, whose runs had their own cutoff and k-meshes, with no correction. The electrons' responses are plain r²SCAN's. The spectrum is of independent electrons on a finer mesh, with the empty bands raised by HSE06's shift. Tauc's line is fitted where α is 30,000 to 200,000 per cm, and no gap is given where it ends well below the cells' lowest transitions. The index is at 633 nm, from ε∞ in a finite field, with that spectrum's dispersion.", "check_against_measurements": {"summary": "Against measurements on dense films and bulk glasses of oxides and oxynitrides, this method's mean error, and its root-mean-square error in a change, were: density 1% low and 5% (45 cases); Young's modulus 18% low and 21% (29 cases); index 1% high and 3% (34 cases); dielectric constant κ 3% low and 37% (76 cases); Tauc gap 13% low and 23% (31 cases, and 1 with no value). Over amorphous materials of all sorts, they were 1% high and 2% for 50 bond lengths, and 1% high and 13% for 53 coordination numbers. No formation energy or thermal conductivity was compared.", "properties": {"density": {"bar": "met", "least_change_taken_as_resolved": "12%"}, "Young's modulus": {"bar": "missed, with an error in a change of 21% (23% among films), against a bar of 11% and 64% for predicting no change", "least_change_taken_as_resolved": "26%"}, "refractive index": {"bar": "missed, with an error in a change of 4.1% among films, against a bar of 3.5% and 19% for predicting no change", "least_change_taken_as_resolved": "7%"}, "dielectric constant κ": {"bar": "missed, with an error in a change of 37% (45% among films), against a bar of 15% and 90% for predicting no change", "least_change_taken_as_resolved": "57%"}, "Tauc gap": {"bar": "missed, with an error in a change of 23%, against a bar of 9% and 39% for predicting no change", "least_change_taken_as_resolved": "26%"}, "mean bond length": {"bar": "missed, with an error in a change of 2.7% among films, against a bar of 2% and 22% for predicting no change", "least_change_taken_as_resolved": "4%"}, "mean coordination number": {"bar": "missed, with an error in a change of 13% (15% among films), against a bar of 10% and 69% for predicting no change", "least_change_taken_as_resolved": "17%"}}}, "atoms_in_the_cell": {"Al": 29, "Hf": 10, "N": 7, "O": 53}, "density_g_per_cm3": 5.413, "youngs_modulus_gpa": 192.099, "mean_coordination": 5.103, "mean_bond_length_angstrom": 1.927, "formation_energy_ev_per_atom": -3.108, "static_dielectric_constant": 12.048, "refractive_index": 1.889, "tauc_gap_ev": 5.072, "bulk_modulus_gpa": 156.429, "shear_modulus_gpa": 74.151, "electronic_dielectric_constant": 3.483, "hse06_gap_between_levels_at_gamma_ev": 5.17, "failures": [], "structure_from_the_learned_potential": {"cubic_cell_side_angstrom": 10.248, "positions_angstrom": {"Al": [[0.639, 0.242, 0.309], [4.692, 6.947, 6.162], [6.761, 3.517, 2.566], [1.067, 9.149, 8.081], [5.826, 4.175, 7.12], [5.134, 9.685, 2.529], [0.227, 2.39, 7.924], [1.95, 5.944, 4.304], [0.08, 0.255, 5.306], [0.394, 2.965, 1.268], [5.321, 2.031, 1.0], [1.937, 2.814, 4.13], [0.98, 4.912, 9.302], [2.697, 8.948, 4.563], [1.769, 5.086, 6.679], [7.144, 5.464, 4.441], [8.432, 4.455, 8.457], [8.146, 2.253, 10.242], [4.603, 9.212, 7.146], [6.552, 6.89, 8.684], [8.283, 5.407, 0.777], [10.13, 7.322, 10.044], [2.43, 1.095, 6.562], [2.789, 2.345, 9.558], [3.599, 9.721, 10.169], [7.449, 7.929, 1.574], [5.378, 4.418, 10.189], [9.692, 4.586, 3.198], [6.307, 9.994, 9.782]], "Hf": [[7.402, 9.019, 4.839], [5.157, 1.363, 4.897], [8.319, 0.542, 2.348], [4.17, 6.649, 2.272], [8.059, 2.476, 5.498], [8.571, 9.923, 7.954], [3.262, 6.869, 9.396], [4.412, 4.341, 4.556], [9.298, 7.106, 6.572], [0.129, 8.038, 2.753]], "N": [[9.76, 1.389, 1.094], [7.133, 2.041, 1.537], [9.856, 8.116, 8.392], [9.012, 9.153, 6.07], [8.533, 8.773, 3.054], [6.365, 3.157, 4.325], [4.947, 0.287, 0.948]], "O": [[2.049, 2.109, 7.941], [0.402, 4.211, 7.59], [7.503, 9.513, 0.815], [7.413, 1.022, 9.128], [0.544, 8.831, 0.894], [4.822, 7.381, 7.992], [2.346, 0.803, 0.141], [3.385, 5.802, 5.7], [2.516, 8.764, 8.92], [9.504, 5.526, 9.518], [9.524, 1.497, 6.725], [7.948, 6.958, 4.992], [1.566, 3.455, 10.242], [6.871, 0.802, 5.971], [6.407, 0.219, 3.539], [1.421, 6.43, 10.23], [4.643, 3.151, 6.314], [3.403, 8.301, 6.07], [2.483, 5.327, 8.277], [3.664, 2.501, 3.915], [0.369, 6.097, 3.382], [9.06, 1.132, 4.198], [5.805, 8.04, 2.445], [4.212, 5.69, 0.476], [4.478, 2.793, 9.79], [5.264, 3.729, 1.665], [0.764, 3.226, 2.957], [8.789, 4.285, 4.728], [1.774, 4.212, 5.147], [3.643, 8.133, 0.814], [3.082, 5.108, 3.127], [5.559, 5.109, 8.573], [4.06, 0.555, 6.416], [5.49, 5.813, 3.589], [5.812, 8.422, 5.936], [3.933, 9.986, 3.808], [6.899, 6.653, 0.239], [7.071, 8.699, 8.59], [7.689, 5.079, 2.629], [7.894, 6.105, 7.723], [9.306, 2.935, 9.106], [4.78, 9.92, 8.783], [7.329, 4.082, 10.049], [7.48, 3.523, 7.198], [0.958, 9.351, 4.109], [1.467, 1.529, 5.163], [9.529, 4.274, 1.42], [0.87, 6.493, 5.978], [1.405, 9.902, 6.579], [0.168, 0.348, 8.836], [9.08, 7.021, 1.249], [5.882, 5.495, 5.911], [2.624, 7.507, 3.496]]}}, "structure_relaxed_by_dft": {"cubic_cell_side_angstrom": 10.253, "positions_angstrom": {"Al": [[0.643, 0.247, 0.309], [4.693, 6.944, 6.159], [6.778, 3.515, 2.57], [1.075, 9.163, 8.091], [5.819, 4.171, 7.125], [5.134, 9.688, 2.537], [0.224, 2.392, 7.935], [1.947, 5.941, 4.298], [0.077, 0.253, 5.323], [0.398, 2.973, 1.271], [5.322, 2.04, 1.007], [1.931, 2.816, 4.13], [0.98, 4.924, 9.297], [2.687, 8.949, 4.576], [1.776, 5.09, 6.674], [7.146, 5.474, 4.45], [8.433, 4.455, 8.458], [8.155, 2.255, 10.247], [4.604, 9.21, 7.151], [6.555, 6.889, 8.689], [8.29, 5.412, 0.77], [10.133, 7.327, 10.05], [2.433, 1.103, 6.564], [2.789, 2.356, 9.561], [3.604, 9.733, 10.181], [7.465, 7.927, 1.592], [5.384, 4.429, 10.198], [9.674, 4.587, 3.194], [6.312, 9.998, 9.79]], "Hf": [[7.412, 9.035, 4.836], [5.156, 1.358, 4.902], [8.323, 0.533, 2.338], [4.172, 6.66, 2.275], [8.069, 2.474, 5.508], [8.578, 9.923, 7.971], [3.268, 6.878, 9.404], [4.426, 4.337, 4.538], [9.301, 7.107, 6.574], [0.147, 8.032, 2.754]], "N": [[9.763, 1.397, 1.091], [7.14, 2.042, 1.532], [9.864, 8.124, 8.393], [9.019, 9.163, 6.08], [8.543, 8.765, 3.053], [6.369, 3.146, 4.322], [4.955, 0.289, 0.952]], "O": [[2.045, 2.113, 7.948], [0.405, 4.217, 7.59], [7.506, 9.508, 0.814], [7.422, 1.02, 9.137], [0.537, 8.843, 0.896], [4.827, 7.376, 7.991], [2.35, 0.814, 0.143], [3.387, 5.798, 5.693], [2.523, 8.771, 8.929], [9.509, 5.532, 9.518], [9.536, 1.498, 6.724], [7.955, 6.964, 4.998], [1.561, 3.465, 10.241], [6.867, 0.813, 5.968], [6.412, 0.224, 3.532], [1.424, 6.438, 10.23], [4.638, 3.149, 6.306], [3.403, 8.297, 6.076], [2.485, 5.345, 8.275], [3.659, 2.498, 3.905], [0.36, 6.091, 3.381], [9.051, 1.108, 4.207], [5.81, 8.047, 2.45], [4.226, 5.705, 0.479], [4.474, 2.802, 9.803], [5.281, 3.739, 1.669], [0.752, 3.23, 2.962], [8.789, 4.281, 4.736], [1.765, 4.217, 5.141], [3.64, 8.144, 0.826], [3.085, 5.115, 3.12], [5.56, 5.109, 8.575], [4.06, 0.55, 6.43], [5.503, 5.824, 3.584], [5.813, 8.424, 5.93], [3.935, 9.981, 3.821], [6.91, 6.656, 0.242], [7.075, 8.693, 8.591], [7.708, 5.082, 2.643], [7.899, 6.106, 7.724], [9.306, 2.941, 9.107], [4.79, 9.906, 8.793], [7.331, 4.09, 10.051], [7.479, 3.524, 7.198], [0.948, 9.355, 4.116], [1.464, 1.531, 5.164], [9.525, 4.269, 1.416], [0.867, 6.499, 5.975], [1.408, 9.911, 6.586], [0.173, 0.361, 8.841], [9.093, 7.019, 1.253], [5.884, 5.489, 5.911], [2.606, 7.511, 3.501]]}}, "run_times": ["melt and quench on the learned potential PET-MAD-S 1.6 (with VASP's single points, to correct its pressure), 6 runs (96 to 101 atoms): 5,967 to 6,623 s each on 4 vCPUs (AMD EPYC).", "r²SCAN+rVV10 relaxation in VASP, 6 runs (96 to 101 atoms): 205 to 444 s each on 16 vCPUs (AMD EPYC, Intel Xeon).", "r²SCAN response to a field in VASP, 4 runs (96 to 101 atoms): 708 to 1,719 s each on 16 vCPUs (AMD EPYC, Intel Xeon).", "r²SCAN+rVV10 force constants in VASP, 4 runs (96 to 101 atoms): 431 to 795 s each on 16 vCPUs (AMD EPYC, Intel Xeon).", "r²SCAN+rVV10 elastic constants in VASP, 6 runs (96 to 101 atoms): 631 to 938 s each on 16 vCPUs (AMD EPYC, Intel Xeon).", "HSE06 levels in VASP, 4 runs (96 to 101 atoms): 99 to 298 s each on 16 vCPUs (AMD EPYC, Intel Xeon).", "r²SCAN optical spectrum in VASP, 4 runs (96 to 101 atoms): 309 to 538 s each on 16 vCPUs (AMD EPYC, Intel Xeon)."]}